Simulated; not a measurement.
{"formula": "K5HF4", "space_group": "C2/m", "property": "spin–orbit splittings at the band edges", "method": {"name": "r²SCAN with spin–orbit coupling", "program": "dft", "known_error": "In our tests on 11 semiconductors with no atom heavier than tellurium, r²SCAN's split-off energies were typically 5% under the measured ones (in Carrier and Wei, arXiv:cond-mat/0403409), while its gaps are usually too narrow, and its spin splittings have had only one test against measurement (Sakano et al., arXiv:1205.3005)."}, "notes": ["The bands, and so the gap, were made self-consistent with spin–orbit coupling, with no atom moved.", "The crystal has an inversion, which with time reversal keeps every level twofold, so no band's spins are split.", "Coordinates of k are in the reciprocal axes of the conventional cell.", "The remaining notes are on the crystal's structure and ground state.", "The gap in r²SCAN is typically 20 to 30% too narrow, by our tests."], "structure": {"cell": {"a": 12.589, "b": 3.798, "c": 9.299, "beta": 119.52}, "sites": [["K", "2a", 0, 0, 0], ["K", "4i", 0.2017, 0, 0.8053], ["K", "4i", 0.3959, 0, 0.6046], ["H", "2c", 0, 0, 0.5], ["F", "4i", 0.201, 0, 0.2973], ["F", "4i", 0.4013, 0, 0.0992]], "relaxed_in": "r²SCAN", "starting_structure": "a calculated one from the Alexandria database"}, "values": {"r²SCAN_gap_without_the_coupling_eV": 4.59, "r²SCAN_gap_with_the_coupling_eV": 4.59, "valence_top_at": "near k = (0.06, 0.48, 0.44)", "conduction_bottom_at": "zone-boundary point k = (0, 0, 0.5)", "valence_spin_splitting_meV": 0, "valence_spin_splitting_coefficient_α_eV_Å": 0, "conduction_spin_splitting_meV": 0, "conduction_spin_splitting_coefficient_α_eV_Å": 0}, "ground_state": {"method": "r²SCAN", "program": "dft", "energy_above_hull_meV_per_atom": 3, "magnetic_order": "none"}, "notes_on_the_results": {"notes": ["Without the coupling, neither edge is a threefold level that lies clear of the other bands, so no split-off energy is given."]}, "run_times": {"this_property": ["r²SCAN+SOC single point with band energies (10 atoms, 48 k-points, with a search for the band edges over many further k-points): 14 s on 16 vCPUs (Intel Xeon)."]}}